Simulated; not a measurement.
{"material": "amorphous BaHfO₃ on Ge", "family": "amorphous insulators on silicon, germanium and other cubic channels", "design": {"channel": "Ge", "host": "Ba", "guest": "Hf", "share": 0.5, "nitrogen": 0}, "what": "one periodic stack of amorphous BaHfO₃ and Ge(001), with two interfaces", "formula": "Ba23Hf23Ge88O85", "method": "A stack is periodic, with two abrupt interfaces on Ge(001), and has no native oxide, interlayer, hydrogen or fixed charge. The insulator has just enough extra anions to take the electrons of the faces' cut bonds. The insulator was melted and quenched between the faces by the learned potential PET-MAD, with every mass set to 25 u, under restraints that keep the channel whole, its back bonds free of anions, the anions apart and the film unpolarised. Then r²SCAN relaxed it for up to about eight steps at one k-point, with the channel's inner planes held, and lined up the two sides by the potentials at their atoms. The insulator's edges are medians over 6 cells of the glass alone, which PET-MAD quenched and r²SCAN relaxed. They are from PBE0 with 1/ε∞ of exact exchange, in one snapshot of PET-MAD's zero-point and 300 K vibrations. The channel's edges are HSE06's at r²SCAN's lattice, with the valence edge raised as spin–orbit coupling raises r²SCAN's. The code is our DFT code, but for the channel's lattice and spin–orbit shift and the glass's ε∞, which are VASP's.", "check_against_measurements": {"summary": "This method failed its check, against internal photoemission from one group on 12 channels and photoemission from seven groups on silicon. Between channels, a change in the insulator's conduction edge over the channel's valence edge was 0.68 eV off (root mean square), where 0.5 was allowed and predicting no change gives 0.70. A change of insulator was 0.69 eV off for electrons, against 0.64, and 0.87 for holes, against 0.92. Without silica, both were about twice as far off as predicting no change. Against internal photoemission, the conduction edges of insulators other than silica lay 0.5 eV too low on silicon, on average, and 0.5 eV too high on germanium. Barriers for holes were 0.7 eV too high on average, and Al₂O₃'s and HfO₂'s on silicon 0.9 to 2.3 eV too high. Nine of the alloy channels weren't compared, SiGe among them. The channel's gap, which the barrier for electrons subtracts, is unchecked, as are the density, the permittivity and the bonds.", "properties": {}}, "caveats": ["The potential feels no long-range field, and it sets where the ions near the interface end up, and so the interface's dipole. Melting eight pairs again in r²SCAN moved their mean barriers by up to 0.7 eV, and the standard errors leave that out.", "A stack has a gap if r²SCAN gives it over 0.3 eV at its one k-point. The others are averaged in, and the mean is unsound if they are the majority.", "By our own rule, a cell is partly crystallised if its cations' strongest Bragg peak is over half a perfect crystal's. Glassy ones have 0.15 to 0.4 of it, and some lie between.", "The hybrid's gaps of these glasses can miss those of real films by about 2 eV either way. Silica's is 9.9 eV against a measured 8.9 (Afanas'ev and Stesmans, 2000)."], "against_photoemission": "This very pair wasn't compared. In the check's HfO₂ on Ge, the insulator's conduction edge over the channel's valence edge is 0.52 eV above one group's measured value, and the barrier for holes is within 0.1 eV of what follows from that group's gap of the insulator. In the check's Hf₂La₂O₇ on Ge, the insulator's conduction edge over the channel's valence edge is 0.71 eV above one group's measured value, and the barrier for holes is 0.65 eV below what follows from that group's gap of the insulator. This design may miss by another amount.", "this_stack": {"electron_barrier_ev": 2.224, "hole_barrier_ev": 2.701, "r2scan_gap_at_one_k_point_ev": 0.439}, "mean_of_all_stacks": {"electron_barrier_ev": 2.449, "hole_barrier_ev": 2.478, "percent_with_a_gap": 90.0}, "partly_crystallised": false, "strongest_bragg_peak_of_the_cations": 0.177, "mean_atom_of_the_channel_faces": {"bonds_to_insulator_anions": 2.0, "bonds_to_insulator_cations": 0.0, "bonds_along_the_face": 0.0, "share_with_under_four_bonds": 0.062}, "largest_force_left_ev_angstrom": 0.228, "quench_ps": 13.8, "structure_from_learned_potential": {"lattice_angstrom": [[11.361, 0.0, 0.0], [0.0, 11.361, 0.0], [0.0, 0.0, 34.757]], "sites_fractional": [["Ge", 0.0091, 0.9914, 0.4161], ["Ge", 0.2696, 0.2654, 0.4081], ["Ge", 0.0479, 0.5365, 0.4064], ["Ge", 0.2552, 0.7532, 0.3976], ["Ge", 0.4597, 0.9607, 0.4161], ["Ge", 0.7287, 0.2255, 0.4021], ["Ge", 0.4817, 0.4934, 0.4087], ["Ge", 0.77, 0.821, 0.4351], ["Ge", 0.1324, 0.3763, 0.3661], ["Ge", 0.3769, 0.1148, 0.3707], ["Ge", 0.1182, 0.8847, 0.3652], ["Ge", 0.3815, 0.6218, 0.3624], ["Ge", 0.6267, 0.3833, 0.3682], ["Ge", 0.8845, 0.1131, 0.3687], ["Ge", 0.6295, 0.8705, 0.3762], ["Ge", 0.872, 0.6461, 0.3752], ["Ge", 0.9996, 0.2492, 0.328], ["Ge", 0.2504, 0.0032, 0.3268], ["Ge", 0.9968, 0.7486, 0.3274], ["Ge", 0.2515, 0.4994, 0.3246], ["Ge", 0.5006, 0.2495, 0.329], ["Ge", 0.7476, 0.9965, 0.3292], ["Ge", 0.5101, 0.7533, 0.328], ["Ge", 0.7599, 0.5084, 0.3297], ["Ge", 0.125, 0.125, 0.286], ["Ge", 0.375, 0.375, 0.286], ["Ge", 0.125, 0.625, 0.286], ["Ge", 0.375, 0.875, 0.286], ["Ge", 0.625, 0.125, 0.286], ["Ge", 0.875, 0.375, 0.286], ["Ge", 0.625, 0.625, 0.286], ["Ge", 0.875, 0.875, 0.286], ["Ge", 0.0, 0.0, 0.2451], ["Ge", 0.25, 0.25, 0.2451], ["Ge", 0.0, 0.5, 0.2451], ["Ge", 0.25, 0.75, 0.2451], ["Ge", 0.5, 0.0, 0.2451], ["Ge", 0.75, 0.25, 0.2451], ["Ge", 0.5, 0.5, 0.2451], ["Ge", 0.75, 0.75, 0.2451], ["Ge", 0.125, 0.375, 0.2043], ["Ge", 0.375, 0.125, 0.2043], ["Ge", 0.125, 0.875, 0.2043], ["Ge", 0.375, 0.625, 0.2043], ["Ge", 0.625, 0.375, 0.2043], ["Ge", 0.875, 0.125, 0.2043], ["Ge", 0.625, 0.875, 0.2043], ["Ge", 0.875, 0.625, 0.2043], ["Ge", 0.0, 0.25, 0.1634], ["Ge", 0.25, 0.0, 0.1634], ["Ge", 0.0, 0.75, 0.1634], ["Ge", 0.25, 0.5, 0.1634], ["Ge", 0.5, 0.25, 0.1634], ["Ge", 0.75, 0.0, 0.1634], ["Ge", 0.5, 0.75, 0.1634], ["Ge", 0.75, 0.5, 0.1634], ["Ge", 0.125, 0.125, 0.1226], ["Ge", 0.375, 0.375, 0.1226], ["Ge", 0.125, 0.625, 0.1226], ["Ge", 0.375, 0.875, 0.1226], ["Ge", 0.625, 0.125, 0.1226], ["Ge", 0.875, 0.375, 0.1226], ["Ge", 0.625, 0.625, 0.1226], ["Ge", 0.875, 0.875, 0.1226], ["Ge", 0.0043, 0.998, 0.0791], ["Ge", 0.2486, 0.2505, 0.079], ["Ge", 0.0022, 0.4967, 0.0825], ["Ge", 0.2474, 0.7533, 0.0818], ["Ge", 0.494, 0.0064, 0.0836], ["Ge", 0.7488, 0.2517, 0.0803], ["Ge", 0.4984, 0.5017, 0.0793], ["Ge", 0.7518, 0.7479, 0.0827], ["Ge", 0.1209, 0.3781, 0.0386], ["Ge", 0.3742, 0.1209, 0.0386], ["Ge", 0.1296, 0.8711, 0.0367], ["Ge", 0.3704, 0.6332, 0.0407], ["Ge", 0.6272, 0.3801, 0.0374], ["Ge", 0.8746, 0.1231, 0.0398], ["Ge", 0.623, 0.88, 0.0481], ["Ge", 0.8802, 0.6239, 0.0434], ["Ge", 0.9716, 0.2687, 0.9987], ["Ge", 0.2804, 0.9682, 0.9948], ["Ge", 0.009, 0.7291, 0.9989], ["Ge", 0.2251, 0.5321, 0.0001], ["Ge", 0.5249, 0.2259, 0.9996], ["Ge", 0.7316, 0.0026, 0.0039], ["Ge", 0.4957, 0.774, 0.0055], ["Ge", 0.7752, 0.4958, 0.9985], ["O", 0.7593, 0.6101, 0.7038], ["O", 0.6324, 0.1146, 0.9862], ["Ba", 0.8686, 0.3727, 0.9], ["O", 0.3505, 0.6145, 0.7983], ["Ba", 0.2696, 0.4735, 0.4822], ["Ba", 0.5599, 0.0227, 0.9185], ["O", 0.8624, 0.1571, 0.8753], ["O", 0.4602, 0.1249, 0.7561], ["O", 0.0804, 0.333, 0.5992], ["O", 0.703, 0.9261, 0.465], ["Ba", 0.0426, 0.3725, 0.6726], ["Hf", 0.7055, 0.8052, 0.8496], ["O", 0.0003, 0.1255, 0.534], ["Ba", 0.2477, 0.2558, 0.9473], ["Hf", 0.2958, 0.2281, 0.8383], ["O", 0.5858, 0.8114, 0.6831], ["Ba", 0.798, 0.234, 0.7431], ["Hf", 0.5505, 0.0478, 0.8013], ["O", 0.3589, 0.8905, 0.7104], ["Ba", 0.7632, 0.5372, 0.7748], ["O", 0.1711, 0.8948, 0.7553], ["Hf", 0.1877, 0.4699, 0.5794], ["Hf", 0.8667, 0.9979, 0.5482], ["O", 0.7021, 0.0122, 0.7738], ["Hf", 0.9423, 0.6709, 0.8473], ["Hf", 0.4697, 0.5611, 0.8338], ["O", 0.697, 0.0413, 0.6327], ["O", 0.4801, 0.003, 0.4646], ["O", 0.7093, 0.9107, 0.5618], ["Ba", 0.9818, 0.2503, 0.4698], ["Ba", 0.9988, 0.6939, 0.4851], ["O", 0.9375, 0.5064, 0.8364], ["O", 0.9232, 0.8577, 0.4294], ["O", 0.293, 0.4001, 0.6746], ["O", 0.42, 0.6294, 0.8811], ["O", 0.0326, 0.477, 0.4524], ["O", 0.9219, 0.0479, 0.6016], ["Hf", 0.7458, 0.7485, 0.6714], ["Ba", 0.1372, 0.5528, 0.7776], ["O", 0.2998, 0.471, 0.962], ["O", 0.4565, 0.9941, 0.6422], ["O", 0.743, 0.9262, 0.9597], ["Ba", 0.9331, 0.8771, 0.7636], ["O", 0.5805, 0.4628, 0.7208], ["Hf", 0.1658, 0.7966, 0.7066], ["O", 0.5625, 0.4375, 0.6233], ["O", 0.4748, 0.2571, 0.9536], ["O", 0.5008, 0.7977, 0.6018], ["O", 0.4057, 0.3788, 0.8491], ["O", 0.1299, 0.5547, 0.6324], ["O", 0.8282, 0.7191, 0.808], ["O", 0.4279, 0.9215, 0.7921], ["O", 0.594, 0.4429, 0.8104], ["O", 0.6242, 0.1131, 0.4122], ["O", 0.8642, 0.8046, 0.6299], ["Hf", 0.516, 0.5996, 0.6028], ["Hf", 0.3058, 0.0096, 0.7549], ["Ba", 0.6803, 0.3597, 0.5295], ["O", 0.3428, 0.5438, 0.6007], ["Hf", 0.1016, 0.2036, 0.7723], ["O", 0.2802, 0.3612, 0.5463], ["Hf", 0.7523, 0.2113, 0.6435], ["O", 0.6477, 0.3615, 0.8913], ["Ba", 0.3505, 0.1495, 0.5136], ["O", 0.4646, 0.1523, 0.8447], ["O", 0.9471, 0.1167, 0.791], ["O", 0.7679, 0.1078, 0.5154], ["O", 0.1639, 0.6493, 0.4255], ["O", 0.2349, 0.0911, 0.8052], ["O", 0.5844, 0.5999, 0.5504], ["Ba", 0.5084, 0.5041, 0.9353], ["O", 0.6812, 0.2009, 0.8141], ["O", 0.0373, 0.7059, 0.7285], ["Hf", 0.4217, 0.828, 0.6557], ["O", 0.544, 0.2239, 0.4954], ["O", 0.2536, 0.7674, 0.6506], ["O", 0.0604, 0.9073, 0.6727], ["O", 0.6424, 0.9759, 0.8476], ["Ba", 0.4031, 0.3366, 0.7357], ["O", 0.0056, 0.3257, 0.7463], ["Hf", 0.7483, 0.7478, 0.9416], ["O", 0.4866, 0.5616, 0.4535], ["Hf", 0.2868, 0.5696, 0.661], ["O", 0.0161, 0.2171, 0.9539], ["O", 0.8721, 0.1353, 0.6786], ["O", 0.864, 0.9134, 0.8458], ["Hf", 0.8131, 0.0738, 0.8298], ["O", 0.1956, 0.1995, 0.8808], ["O", 0.6038, 0.2444, 0.6712], ["Ba", 0.5502, 0.7463, 0.4904], ["O", 0.6333, 0.8086, 0.9019], ["O", 0.3731, 0.3816, 0.4197], ["O", 0.4938, 0.0978, 0.5706], ["O", 0.207, 0.1465, 0.7314], ["O", 0.099, 0.7239, 0.8332], ["O", 0.7602, 0.2487, 0.4516], ["Hf", 0.6626, 0.4752, 0.6717], ["O", 0.4526, 0.6392, 0.6609], ["Ba", 0.0227, 0.0376, 0.9089], ["Hf", 0.9546, 0.2556, 0.5686], ["Hf", 0.6472, 0.1042, 0.4727], ["O", 0.6821, 0.6272, 0.6315], ["O", 0.9236, 0.7744, 0.96], ["O", 0.8036, 0.3718, 0.6715], ["Hf", 0.9078, 0.9682, 0.6548], ["O", 0.9475, 0.8459, 0.5393], ["O", 0.409, 0.8824, 0.9795], ["O", 0.1125, 0.6251, 0.9799], ["O", 0.2629, 0.6371, 0.715], ["Ba", 0.4778, 0.7023, 0.743], ["O", 0.8103, 0.8955, 0.6984], ["O", 0.5941, 0.7071, 0.9734], ["O", 0.9148, 0.3669, 0.5298], ["O", 0.7691, 0.6994, 0.4668], ["O", 0.2174, 0.2431, 0.4548], ["O", 0.3555, 0.8362, 0.428], ["Ba", 0.602, 0.024, 0.7025], ["O", 0.7567, 0.563, 0.9528], ["O", 0.1299, 0.5895, 0.5443], ["O", 0.2074, 0.323, 0.7976], ["O", 0.227, 0.0192, 0.9513], ["O", 0.868, 0.3777, 0.9818], ["O", 0.8227, 0.7061, 0.8885], ["Ba", 0.7845, 0.7015, 0.5669], ["Hf", 0.5745, 0.307, 0.8454], ["Ba", 0.2995, 0.802, 0.8434], ["O", 0.7919, 0.2695, 0.5917], ["Ba", 0.4207, 0.2596, 0.6228], ["O", 0.5907, 0.6957, 0.8212], ["Hf", 0.5758, 0.9734, 0.5963], ["Ba", 0.0892, 0.7673, 0.6004]]}, "structure_after_r2scan": {"lattice_angstrom": [[11.361, 0.0, 0.0], [0.0, 11.361, 0.0], [0.0, 0.0, 34.757]], "sites_fractional": [["Ge", 0.0052, 0.9809, 0.4192], ["Ge", 0.2632, 0.2671, 0.4071], ["Ge", 0.0525, 0.5357, 0.4067], ["Ge", 0.2543, 0.7516, 0.3973], ["Ge", 0.4574, 0.9588, 0.4158], ["Ge", 0.7229, 0.217, 0.402], ["Ge", 0.478, 0.49, 0.4089], ["Ge", 0.7624, 0.841, 0.439], ["Ge", 0.1291, 0.3765, 0.3636], ["Ge", 0.374, 0.1158, 0.3706], ["Ge", 0.1194, 0.8845, 0.3658], ["Ge", 0.3833, 0.6217, 0.3627], ["Ge", 0.6251, 0.3791, 0.3693], ["Ge", 0.8853, 0.1095, 0.3704], ["Ge", 0.6299, 0.8758, 0.3769], ["Ge", 0.8809, 0.6342, 0.3717], ["Ge", 0.9946, 0.2465, 0.3277], ["Ge", 0.2498, 0.002, 0.3264], ["Ge", 0.9989, 0.7511, 0.3272], ["Ge", 0.2522, 0.5015, 0.3244], ["Ge", 0.4991, 0.2493, 0.329], ["Ge", 0.7484, 0.9983, 0.3293], ["Ge", 0.5108, 0.7547, 0.328], ["Ge", 0.7548, 0.5046, 0.3291], ["Ge", 0.125, 0.125, 0.286], ["Ge", 0.375, 0.375, 0.286], ["Ge", 0.125, 0.625, 0.286], ["Ge", 0.375, 0.875, 0.286], ["Ge", 0.625, 0.125, 0.286], ["Ge", 0.875, 0.375, 0.286], ["Ge", 0.625, 0.625, 0.286], ["Ge", 0.875, 0.875, 0.286], ["Ge", 0.0, 0.0, 0.2451], ["Ge", 0.25, 0.25, 0.2451], ["Ge", 0.0, 0.5, 0.2451], ["Ge", 0.25, 0.75, 0.2451], ["Ge", 0.5, 0.0, 0.2451], ["Ge", 0.75, 0.25, 0.2451], ["Ge", 0.5, 0.5, 0.2451], ["Ge", 0.75, 0.75, 0.2451], ["Ge", 0.125, 0.375, 0.2043], ["Ge", 0.375, 0.125, 0.2043], ["Ge", 0.125, 0.875, 0.2043], ["Ge", 0.375, 0.625, 0.2043], ["Ge", 0.625, 0.375, 0.2043], ["Ge", 0.875, 0.125, 0.2043], ["Ge", 0.625, 0.875, 0.2043], ["Ge", 0.875, 0.625, 0.2043], ["Ge", 0.0, 0.25, 0.1634], ["Ge", 0.25, 0.0, 0.1634], ["Ge", 0.0, 0.75, 0.1634], ["Ge", 0.25, 0.5, 0.1634], ["Ge", 0.5, 0.25, 0.1634], ["Ge", 0.75, 0.0, 0.1634], ["Ge", 0.5, 0.75, 0.1634], ["Ge", 0.75, 0.5, 0.1634], ["Ge", 0.125, 0.125, 0.1226], ["Ge", 0.375, 0.375, 0.1226], ["Ge", 0.125, 0.625, 0.1226], ["Ge", 0.375, 0.875, 0.1226], ["Ge", 0.625, 0.125, 0.1226], ["Ge", 0.875, 0.375, 0.1226], ["Ge", 0.625, 0.625, 0.1226], ["Ge", 0.875, 0.875, 0.1226], ["Ge", 0.002, 0.9996, 0.0794], ["Ge", 0.2475, 0.251, 0.0795], ["Ge", 0.0, 0.4977, 0.0826], ["Ge", 0.2456, 0.7541, 0.0819], ["Ge", 0.4939, 0.0067, 0.0839], ["Ge", 0.7475, 0.2512, 0.0802], ["Ge", 0.4975, 0.5011, 0.0799], ["Ge", 0.7505, 0.7488, 0.083], ["Ge", 0.1183, 0.3775, 0.0386], ["Ge", 0.373, 0.1212, 0.0388], ["Ge", 0.1256, 0.8722, 0.0366], ["Ge", 0.3673, 0.6306, 0.0412], ["Ge", 0.6234, 0.3774, 0.0371], ["Ge", 0.8702, 0.1212, 0.0388], ["Ge", 0.6212, 0.8794, 0.0477], ["Ge", 0.8759, 0.6234, 0.043], ["Ge", 0.9686, 0.2682, 0.9987], ["Ge", 0.2775, 0.9708, 0.9952], ["Ge", 0.0055, 0.7281, 0.9993], ["Ge", 0.2216, 0.5309, 0.0001], ["Ge", 0.5197, 0.2253, 0.9983], ["Ge", 0.7236, 0.0026, 0.002], ["Ge", 0.491, 0.7723, 0.0065], ["Ge", 0.7716, 0.4918, 0.9989], ["O", 0.7185, 0.6111, 0.703], ["O", 0.6236, 0.112, 0.9837], ["Ba", 0.842, 0.361, 0.8983], ["O", 0.32, 0.6012, 0.7956], ["Ba", 0.2667, 0.4688, 0.4833], ["Ba", 0.5373, 0.0017, 0.919], ["O", 0.8383, 0.1415, 0.8758], ["O", 0.4279, 0.1148, 0.7557], ["O", 0.0458, 0.3109, 0.5939], ["O", 0.7459, 0.9586, 0.4718], ["Ba", 0.0061, 0.3486, 0.6684], ["Hf", 0.6808, 0.7902, 0.8486], ["O", 0.9628, 0.1094, 0.5263], ["Ba", 0.2406, 0.2595, 0.9434], ["Hf", 0.2651, 0.2167, 0.8363], ["O", 0.5478, 0.8065, 0.6792], ["Ba", 0.7684, 0.2216, 0.7425], ["Hf", 0.5194, 0.0345, 0.8], ["O", 0.3234, 0.8873, 0.7064], ["Ba", 0.7222, 0.5286, 0.7737], ["O", 0.133, 0.8907, 0.7512], ["Hf", 0.1519, 0.4532, 0.5765], ["Hf", 0.8294, 0.9851, 0.5387], ["O", 0.6696, 0.0037, 0.7714], ["Hf", 0.9164, 0.6533, 0.8445], ["Hf", 0.4368, 0.5453, 0.8312], ["O", 0.6648, 0.0386, 0.6294], ["O", 0.4895, 0.9879, 0.4648], ["O", 0.67, 0.8997, 0.5557], ["Ba", 0.9688, 0.2541, 0.4687], ["Ba", 0.9764, 0.6814, 0.4848], ["O", 0.9013, 0.4891, 0.8346], ["O", 0.9148, 0.8441, 0.4247], ["O", 0.2529, 0.3937, 0.6729], ["O", 0.3889, 0.6203, 0.8777], ["O", 0.0308, 0.4754, 0.4518], ["O", 0.881, 0.0381, 0.5931], ["Hf", 0.709, 0.7469, 0.669], ["Ba", 0.1043, 0.5422, 0.7711], ["O", 0.2923, 0.4719, 0.961], ["O", 0.4219, 0.9885, 0.6376], ["O", 0.7343, 0.9226, 0.9584], ["Ba", 0.8944, 0.8693, 0.7605], ["O", 0.5336, 0.4693, 0.7183], ["Hf", 0.1274, 0.7958, 0.7019], ["O", 0.5308, 0.43, 0.6212], ["O", 0.4668, 0.2609, 0.9533], ["O", 0.4654, 0.7909, 0.5979], ["O", 0.3731, 0.367, 0.8493], ["O", 0.0914, 0.5399, 0.628], ["O", 0.8011, 0.7053, 0.8064], ["O", 0.3947, 0.9088, 0.7895], ["O", 0.5521, 0.4206, 0.8048], ["O", 0.6158, 0.107, 0.4117], ["O", 0.8237, 0.8001, 0.6262], ["Hf", 0.4787, 0.5915, 0.601], ["Hf", 0.2734, 0.9992, 0.7527], ["Ba", 0.6463, 0.3579, 0.5331], ["O", 0.3073, 0.5283, 0.5985], ["Hf", 0.0722, 0.1937, 0.7704], ["O", 0.2536, 0.3468, 0.5448], ["Hf", 0.7111, 0.2121, 0.6432], ["O", 0.6209, 0.3676, 0.8865], ["Ba", 0.3258, 0.1426, 0.511], ["O", 0.4331, 0.1399, 0.8433], ["O", 0.916, 0.1089, 0.7902], ["O", 0.7229, 0.1284, 0.5239], ["O", 0.1606, 0.649, 0.4251], ["O", 0.2016, 0.0804, 0.8033], ["O", 0.5475, 0.5904, 0.5485], ["Ba", 0.4967, 0.5115, 0.9331], ["O", 0.6524, 0.1861, 0.8152], ["O", 0.9979, 0.7059, 0.7223], ["Hf", 0.385, 0.8228, 0.6515], ["O", 0.5136, 0.2303, 0.4905], ["O", 0.2159, 0.7606, 0.6463], ["O", 0.0216, 0.905, 0.6659], ["O", 0.6092, 0.956, 0.8458], ["Ba", 0.3712, 0.3261, 0.7334], ["O", 0.9765, 0.3131, 0.7432], ["Hf", 0.7425, 0.7416, 0.9416], ["O", 0.4818, 0.5553, 0.454], ["Hf", 0.2464, 0.5617, 0.6577], ["O", 0.012, 0.2149, 0.954], ["O", 0.8418, 0.1354, 0.6732], ["O", 0.8329, 0.901, 0.8424], ["Hf", 0.786, 0.0639, 0.8295], ["O", 0.1672, 0.1886, 0.8794], ["O", 0.56, 0.2346, 0.6715], ["Ba", 0.5261, 0.7439, 0.4908], ["O", 0.6195, 0.7945, 0.9025], ["O", 0.3645, 0.383, 0.4179], ["O", 0.4645, 0.095, 0.5674], ["O", 0.1778, 0.1385, 0.7292], ["O", 0.0715, 0.7013, 0.8277], ["O", 0.7468, 0.2453, 0.4519], ["Hf", 0.6244, 0.4772, 0.671], ["O", 0.4128, 0.6334, 0.6576], ["Ba", 0.0086, 0.0352, 0.9104], ["Hf", 0.9143, 0.2326, 0.5655], ["Hf", 0.6312, 0.1152, 0.4746], ["O", 0.6444, 0.6231, 0.6299], ["O", 0.9176, 0.7715, 0.9604], ["O", 0.7605, 0.3674, 0.6742], ["Hf", 0.8672, 0.9666, 0.6486], ["O", 0.9151, 0.8294, 0.5368], ["O", 0.4031, 0.8793, 0.98], ["O", 0.112, 0.6278, 0.9803], ["O", 0.2232, 0.6342, 0.7112], ["Ba", 0.4395, 0.6918, 0.7388], ["O", 0.7732, 0.8971, 0.6938], ["O", 0.5882, 0.7053, 0.9741], ["O", 0.8823, 0.3528, 0.5282], ["O", 0.7425, 0.7151, 0.4674], ["O", 0.207, 0.2432, 0.4529], ["O", 0.3519, 0.8361, 0.4285], ["Ba", 0.5623, 0.0171, 0.7003], ["O", 0.7481, 0.5579, 0.9534], ["O", 0.1046, 0.5735, 0.5401], ["O", 0.1771, 0.3135, 0.7956], ["O", 0.2277, 0.0231, 0.9515], ["O", 0.8645, 0.3757, 0.9814], ["O", 0.8102, 0.6971, 0.8882], ["Ba", 0.7493, 0.6924, 0.5655], ["Hf", 0.5424, 0.2959, 0.844], ["Ba", 0.2672, 0.7868, 0.841], ["O", 0.7637, 0.2761, 0.5941], ["Ba", 0.3831, 0.2513, 0.6212], ["O", 0.5674, 0.6736, 0.8208], ["Hf", 0.5446, 0.9688, 0.5928], ["Ba", 0.0485, 0.7583, 0.5983]]}, "definitions": "The barrier for holes is the channel's valence edge less the insulator's, and that for electrons is the insulator's conduction edge less the channel's. By our own rule, the glass's valence edge passes over one filled level for every 20 anions, which in oxides usually puts it 0.2 to 0.7 eV under the highest, and with nitrogen can put it further. Its conduction edge passes over up to as many empty levels that are spread over fewer than ten atoms.", "run_times": ["r²SCAN and HSE06 on the channel's crystal in our DFT code (8 atoms): 44 s on 16 vCPUs (Intel Xeon).", "melt, quench and vibrations of the glass with PET-MAD, 6 runs (95 atoms): 847 to 1,868 s each on 4 vCPUs (AMD EPYC, Intel Xeon).", "r²SCAN relaxation of the glass in our DFT code, 6 runs (95 atoms): 130 to 1,600 s each on 16 vCPUs (AMD EPYC, Intel Xeon).", "levels of the glass in our DFT code, once with HSE06 and twice with dielectric-dependent PBE0, 6 runs (95 atoms): 449 to 1,434 s each on 16 vCPUs (AMD EPYC, Intel Xeon).", "melt and quench of the insulator on the channel with PET-MAD, 10 runs (219 atoms): 975 to 1,292 s each on 16 vCPUs (AMD EPYC).", "r²SCAN relaxation of the stack in our DFT code, 10 runs (219 atoms): 273 to 597 s each on 16 vCPUs (AMD EPYC)."]}